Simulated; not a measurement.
{"formula": "Bi2O2Se", "space_group": "I4/mmm", "property": "core-level binding energy in X-ray photoemission", "of": {"line": "Se 3d5/2"}, "method": {"name": "HSE06 without the valence electrons' spin–orbit coupling, with a core electron taken out of one atom in a supercell of 45 atoms, and the valence electrons relaxed (ΔSCF)", "program": "dft", "known_error": "In our tests without moments, this calculation in HSE06 put 15 measured lines of elements past Ti too low by 0.4 to 2.8 eV, so only differences between one element's crystals should be set against measurements."}, "notes": ["The hole leaves the supercell charged. The DFT code adds 0.20 eV for its periodic images, with the electrons' permittivity of 9.2 to 11.8 that it gives in r²SCAN.", "Counted from the valence band's top, an energy tells as much of that top as of the atom's charge, and a spectrum that is counted from the Fermi level would lie higher.", "The energies are the calculation's own, with no measured line to set their scale. In the supercell, the DFT code's search for a lower state of the electrons was off. Satellites, vibrations and surfaces are left out.", "The remaining notes are on the crystal's structure and ground state.", "Without spin–orbit coupling, the gap in r²SCAN of a compound of Pb, Bi or Po can be far wider than the real one, as it is in PbTe and Bi₂Te₃.", "With spin–orbit coupling a gap in r²SCAN is usually too narrow, so it needn't be nearer the real one than the gap without."], "values": {"binding_energy_from_the_valence_band_top_eV": 51.43, "counted_from": "the valence band's top"}, "structure": {"cell": {"a": 3.893, "c": 12.287}, "sites": [["Bi", "4e", 0, 0, 0.3524], ["O", "4d", 0, 0.5, 0.25], ["Se", "2a", 0, 0, 0]], "relaxed_in": "r²SCAN", "starting_structure": "a calculated one from the Materials Project"}, "ground_state": {"method": "r²SCAN", "program": "dft", "energy_above_hull_meV_per_atom": 0, "magnetic_order": "none"}, "notes_on_the_results": {"notes": ["The same calculation in plain r²SCAN gives 52.63 eV. Part of that difference is the core's own, and alike in all of the element's crystals."]}, "run_times": {"this_property": ["HSE06 single point (5 atoms, 72 k-points): 7 s on 16 vCPUs (AMD EPYC).", "r²SCAN DFPT permittivity and Born charges with their ground state (5 atoms, 400 k-points, further k-points of its own for the field's response): 13 s on 16 vCPUs (AMD EPYC).", "pydefect, image-charge correction: 2 s on 4 vCPUs (AMD EPYC).", "HSE06 ΔSCF core-level binding energy from a ground state and a spin-polarised core-hole run (45 atoms, 2×2×2 k-mesh): 15 min on 16 vCPUs (AMD EPYC).", "r²SCAN single point (5 atoms, 72 k-points): 6 s on 4 vCPUs (AMD EPYC).", "r²SCAN ΔSCF core-level binding energy from a ground state and a spin-polarised core-hole run (45 atoms, 2×2×2 k-mesh): 26 s on 16 vCPUs (AMD EPYC).", "Together these used 4.3 vCPU-hours."]}}